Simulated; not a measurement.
{"formula": "TiTcCoGe", "space_group": "F-43m", "property": "relaxed structure and formation energy", "method": {"name": "r²SCAN", "program": "dft", "known_error": "On alloys and other crystals with few anions or none in our tests, it missed measured formation enthalpies by 0.05 eV per atom and volumes by 1.5% on average. Its competing phases and elements may have used any of our builds. Put on one zero, their energies agreed within 0.13 meV per atom in nine of ten, but about one magnetic run in fifty ended in another state."}, "notes": ["A learned potential took the relaxation's first steps, and DFT finished it. No distortion of lower symmetry was looked for, except any that an order of spins or orbitals brings, so the crystal may be unstable against one.", "The hull is built from a list of measured and predicted phases of these elements, in the same method. Most of those were relaxed by a learned potential and then loosely by DFT, which in a few left the potential's cell as it was.", "In our tests the cohesive energies of 22 transition metals missed by 0.4 eV per atom on average, and a compound carries its elements' errors in proportion.", "The density takes Tc's mass number as 98.", "Our list of phases has no other structure of this formula, so none was compared.", "r²SCAN puts the magnetic metals Cr, Fe and Co too low in energy beside many of their compounds, so one that has been made can seem unstable, most of all where that element is among its competing phases. In our tests, the formation energies of CoSb, Co₂P, Zr₂Co, HfCo₂, FeGe, FeSi and Cr₃Si lay about 0.1 to 0.2 eV per atom above measured ones, but those of Pt's alloys with Cr or Fe (CrPt₃, FePt, FePt₃ and Fe₃Pt) lay about as far below.", "Technetium has no stable isotope, so this crystal is radioactive.", "In an intermetallic compound, boride, carbide or silicide of a transition metal, the gap in r²SCAN can be too wide as well as too narrow."], "caution": "Some of these results are doubtful; see the notes after them.", "structure": {"cell": {"a": 5.943}, "sites": [["Ti", "4a", 0, 0, 0], ["Tc", "4c", 0.25, 0.25, 0.25], ["Co", "4d", 0.75, 0.75, 0.75], ["Ge", "4b", 0.5, 0.5, 0.5]], "relaxed_in": "r²SCAN", "before_relaxation": {"source": "a calculated one from the Open Quantum Materials Database", "space_group": "F-43m", "cell": {"a": 5.987}, "sites": [["Ti", "4a", 0, 0, 0], ["Tc", "4c", 0.25, 0.25, 0.25], ["Co", "4d", 0.75, 0.75, 0.75], ["Ge", "4b", 0.5, 0.5, 0.5]]}}, "values": {"formation_energy_eV_per_atom": -0.448, "energy_above_hull_meV_per_atom": 69, "cohesive_energy_eV_per_atom": 5.34, "band_gap_eV": 0.14, "gap_is_direct": true, "least_direct_gap_eV": 0.14, "density_g_per_cm3": 8.78, "volume_Å3_per_atom": 13.12, "magnetic_order": "none", "dimensions_of_bonding": 3, "is_polar": false, "nearest_neighbours_Å": {"Tc–Ge": 2.57, "Ti–Co": 2.57}, "neighbours": {"Ti": "4 Co at 2.57 Å, 4 Tc at 2.57 Å and 6 Ge at 2.97 Å", "Tc": "4 Ge at 2.57 Å, 4 Ti at 2.57 Å and 6 Co at 2.97 Å", "Co": "4 Ti at 2.57 Å, 4 Ge at 2.57 Å and 6 Tc at 2.97 Å", "Ge": "4 Tc at 2.57 Å, 4 Co at 2.57 Å and 6 Ti at 2.97 Å"}, "lowest_mixture_of_other_formulas": [{"formula": "Co2TiGe", "space_group": "Fm-3m", "share_of_atoms": 0.5, "formation_energy_eV_per_atom": -0.504, "structure_is_from": "the Materials Project"}, {"formula": "TiTc4Ge", "space_group": "Cmmm", "share_of_atoms": 0.25, "formation_energy_eV_per_atom": -0.382, "structure_is_by_analogy": true}, {"formula": "TiTcGe", "space_group": "P-62m", "share_of_atoms": 0.25, "formation_energy_eV_per_atom": -0.676, "structure_is_by_analogy": true}], "energy_above_that_mixture_meV_per_atom": 69}, "notes_on_the_results": {"notes": ["With a gap as narrow as this crystal's, r²SCAN can put the wrong valley lowest, as it does in Ge.", "The formation energy is relative to ω-Ti (lower in r²SCAN than its usual form), hcp Tc, ferromagnetic fcc Co (lower in r²SCAN than its usual form) and diamond Ge.", "No moments survive from a start with parallel spins.", "The band gap is direct, at Γ."]}, "run_times": {"relaxation_and_ground_state": ["The learned potential PET-OMat, first guess at the structure, which DFT may not use (4 atoms): 7 s on 4 vCPUs (AMD EPYC).", "r²SCAN single point, 5 runs (4 atoms): from 5 s (6×6×6 k-mesh, spin-polarised, light settings) to 8 s (6×6×6 k-mesh, spin-polarised) on 4 vCPUs (Intel Xeon), summing to 32 s.", "r²SCAN relaxation (4 atoms, 7×7×7 k-mesh, 5 steps): 11 s on 4 vCPUs (Intel Xeon).", "r²SCAN single point with band energies, 4 runs (4 atoms, 432 k-points): from 3 s to 6 s (both of those: bands at 2 k-points) on 4 vCPUs, summing to 19 s.", "Together these used 4.6 vCPU-minutes."]}}